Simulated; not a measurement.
{"formula": "BaHfRuO6", "space_group": "P312", "property": "magnetic ground state among collinear orders", "method": {"name": "r²SCAN", "program": "dft", "known_error": "On insulators without a U in our tests, it told rightly whether a magnet has a net moment or is an antiferromagnet in 124 of 135, missed measured ordered moments by 0.4 μB on average, and gave an order to 9 of 22 that really have none. Its competing phases and elements may have used any of our builds. Put on one zero, their energies agreed within 0.13 meV per atom in nine of ten, but about one magnetic run in fifty ended in another state."}, "notes": ["The moments are spins alone, and a site's is that within a sphere whose radius is about 0.4 of its atom's shortest bond. That holds only a third to three quarters of a 4d or 5d ion's spin.", "The values with spin–orbit coupling rest on a further run, with no atom moved and the spins started along c. All the others leave it out.", "The magnetic orders were compared without spin–orbit coupling, which is strong on Ru, and can change which is lowest."], "caution": "Some of these results are doubtful; see the notes after them.", "structure": {"cell": {"a": 5.355, "c": 5.682}, "sites": [["Ba", "1a", 0, 0, 0], ["Hf", "1d", "1/3", "2/3", 0.5], ["Ru", "1f", "2/3", "1/3", 0.5], ["O", "6l", 0.3998, 0.0212, 0.6957]], "relaxed_in": "r²SCAN", "starting_structure": "a calculated one from the Alexandria database"}, "values": {"magnetic_order": "ferromagnetic", "kind_of_order_is_decided_in_this_method": false, "net_moment_μB_per_formula_unit": 2.0, "magnetisation_T": 0.17, "site_moments_μB": {"Ru": 1.06, "O": [0.12, 0.07, 0.03]}, "with_spin_orbit": {"sizes_of_spin_moments_μB": {"Ru": 1.05}, "net_spin_moment_μB_per_formula_unit": 1.99}, "without_it_on_the_same_k_points": {"sizes_of_spin_moments_μB": {"Ru": 1.06}, "net_spin_moment_μB_per_formula_unit": 2.0}, "list_of_orders": [{"order": "parallel spins", "energy_meV_per_magnetic_atom": 0}, {"order": "spins opposed in none of the Ru–Ru pairs at 5.33 Å and all at 5.68 Å", "energy_meV_per_magnetic_atom": 0.5}, {"order": "spins opposed in half of the Ru–Ru pairs at 5.33 Å and none at 5.68 Å", "energy_meV_per_magnetic_atom": 9.4}, {"order": "spins opposed in all of the Ru–Ru pairs at 5.33 Å and all at 5.68 Å", "energy_meV_per_magnetic_atom": 18.3}]}, "ground_state": {"method": "r²SCAN", "program": "dft", "energy_above_hull_meV_per_atom": 115}, "notes_on_the_results": {"notes": ["By their coarse meshes of k-points, the list's energies can be several meV off.", "The magnetic order is undecided, since the lowest states are too close to rank with confidence. One of them has opposed spins and no net moment, and the values are for another.", "This is the lowest state found from 13 collinear starts. The list's distances and energies, per Ru, are from rougher runs with fewer k-points, on one structure close to the final one. With the two compared states relaxed and with the full k-points, the best other state lies 0.8 meV per Ru higher. The list leaves out further states, from +22 up.", "Parallel spins gain 16.6 meV per Ru on leaving the crystal's symmetry, under which the electrons share a degenerate level's orbitals equally. That comes from filling some of those orbitals rather than others, together with the distortion, and mostly from the filling if the atoms hardly move.", "A distortion to a lower symmetry strains the crystal by up to 1.4% and shifts atoms by up to 0.04 Å, which is averaged out in the structure that is given. Before that averaging, Ru has 6 O (2 at 1.88, 2 at 1.93 and 2 at 1.95 Å).", "Without a U, the gap in r²SCAN of a compound with moments on an open d shell can be several times too narrow."]}}